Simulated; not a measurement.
{"formula": "CdS", "space_group": "F-43m", "property": "a dopant's or impurity's charge states, levels and formation energy", "of": {"defect": "Mg on Cd's site"}, "series": ["Guests on Cd's site in CdS (F-43m)", "Mg on Cd's site in different crystals"], "results": {"r²SCAN": {"method": {"name": "r²SCAN supercell at one k-point, searched from several starting structures in PBEsol, corrected for its size, and set against HSE06's band edges, with the energies of the states that are stable or nearly so from a larger supercell of 128 atoms", "program": "VASP 6.6.1 for the supercells and the alignment of the band edges, and our DFT code for the host's permittivities, gap in HSE06 and competing phases, with our own scripts for the search, the relaxations and the size correction", "known_error": "As it's run here, against 16 measured levels of s and p elements on a site (12 in Si or Ge), this method was 0.09 eV off on average, or 7% of the gap (34% at worst), where guessing mid-gap is 31% off. That passed our mark. It gave no value for 2 more. The tests of the method as it's run here weren't blind: the calculation, and our rules for which values count, were refined after results on those cases had been seen, though nothing was fitted to them. Formation energies were checked only for 8 interstitial 3d metals in Si, and were 0.43 eV (16%) from measured ones on average, and mostly too low.", "formation_energies": "They are VASP's, all raised by 0.06 eV, which is our DFT code's difference from it on single points at a charge of 0, each with its own elements. That is because VASP's PAW files here are lighter."}, "values": {"host_band_gap_in_HSE06_eV": 2.11, "stable_charges": [0], "transition_levels": [], "formation_energy_with_fermi_level_at_valence_band_top_eV": {"+2": 0.7, "0": 0.08}, "formation_energy_with_fermi_level_in_mid_gap_eV": 0.08, "growth_for_these_energies": {"favours_the_defect": "most", "chemical_potentials_from_elements_at_0_K_eV": {"Mg": -1.74, "Cd": 0.0}, "in_equilibrium_with": ["solid MgS from the Materials Project"]}}, "bader_charges": {"method": "Bader's partition of r²SCAN's density in our DFT code, on VASP's structures and spins, in units of e. They are usually much smaller than formal charges.", "by_the_cell's_charge": {"0": {"guest": 1.68, "atom_that_it_replaces": 0.94, "nearest_neighbours": [{"element": "S", "count": 4, "mean_charge": -1.12, "in_the_perfect_crystal": -0.94}]}}}, "second_code": {"method": "Our DFT code repeated the stable states in r²SCAN as single points on VASP's structures and spins, with its own PAW files and its own energies of the elements. It then searched each for a lower electronic state, with the spin free and the atoms held. The structures, the band edges, any change in a larger supercell and any hydrogen-like estimate are taken from the first calculation, so those aren't checked.", "formation_energy_from_the_elements_in_mid_gap": {"VASP_eV": -1.72, "dft_eV": -1.66, "difference_as_percent": 3.5}, "search_by_charge": {"0": "It found no state more than 0.05 eV lower."}}}, "HSE06": {"method": {"name": "HSE06 supercell at one k-point, with the atoms relaxed from where r²SCAN left them after a search in PBEsol, and corrected for its size, with r²SCAN's changes of energy in a larger supercell of 128 atoms", "program": "Our DFT code, after the semilocal runs in VASP 6.6.1, with our own scripts for the search, the relaxations and the size correction", "known_error": "As it's run here, against 18 measured levels of s and p elements on a site (13 in Si or Ge), this method was 0.08 eV off on average, or 9% of the gap (36% at worst), and mostly too high, where guessing mid-gap is 32% off. That passed our mark. The tests of the method as it's run here weren't blind: the calculation, and our rules for which values count, were refined after results on those cases had been seen, though nothing was fitted to them."}, "values": {"host_band_gap_eV": 2.11, "stable_charges": [0], "transition_levels": []}}, "DD-RSH-CAM": {"method": {"name": "DD-RSH-CAM supercell at one k-point, with the atoms relaxed from where r²SCAN left them after a search in PBEsol, and corrected for its size, with r²SCAN's changes of energy in a larger supercell of 128 atoms", "program": "Our DFT code, after the semilocal runs in VASP 6.6.1, with our own scripts for the search, the relaxations and the size correction", "known_error": "As it's run here, against 16 measured levels of s and p elements on a site (13 in Si or Ge), this method was 0.10 eV off on average, or 10% of the gap (42% at worst), and mostly too high, where guessing mid-gap is 31% off. That passed our mark. It gave no value for 2 more. The tests of the method as it's run here weren't blind: the calculation, and our rules for which values count, were refined after results on those cases had been seen, though nothing was fitted to them."}, "values": {"host_band_gap_eV": 2.68, "stable_charges": [2, 0], "further_charges_may_be_stable": true, "transition_levels": [{"charges": "+2/0", "above_valence_band_eV": 0.12, "below_conduction_band_eV": 2.56}]}}}, "agreement": "The functionals r²SCAN, HSE06 and DD-RSH-CAM disagree on whether this defect can turn positive (a donor level): in r²SCAN and HSE06 it is stable at a charge of 0; in DD-RSH-CAM at +2 and 0. A level counts here however deep it is, and needn't dope the crystal. Further charges may be stable in DD-RSH-CAM. No level has a value in two of them. These results aren't independent: the hybrids start from r²SCAN's structures and spins, or from each other's, and try no other charge, and r²SCAN takes HSE06's band edges.", "formation_energy_from_the_elements_in_mid_gap": {"about": "The guest comes from its element at 0 K, and any atom that it replaces returns to its own, so no compound limits their chemical potentials. The Fermi level is in the middle of HSE06's gap, and each method has its own lowest charge there. The elements have r²SCAN's structures and magnetic orders in each method, but for weak moments and moves worth under 0.05 eV, and any change that r²SCAN found in a larger supercell is added in each. Unless it's noted otherwise, the r²SCAN and rev-vdW-DF2 values are VASP's, shifted by our DFT code's difference from it on single points in r²SCAN. The HSE06 value comes from the same code and supercells as its levels, with no dispersion forces. The rev-vdW-DF2 value comes from single points in VASP on r²SCAN's structures and spins, at each charge within 0.5 eV of the lowest in r²SCAN. HSE06's and rev-vdW-DF2's formation energies haven't been checked against measurements.", "r²SCAN": {"program": "VASP, shifted towards our DFT code", "charge": 0, "energy_eV": -1.66}, "HSE06": {"program": "our DFT code", "charge": 0, "energy_eV": -1.58, "by_charge_with_fermi_level_at_valence_band_top_eV": {"0": -1.58}}, "rev-vdW-DF2": {"program": "VASP, shifted towards our DFT code", "charge": 0, "energy_eV": -1.7}, "agreement": {"on_the_sign": "they agree", "spread_eV": 0.12, "spread_as_percent_of_the_mean_size": 7}}, "explaining_quantities": {"about": "These are for the first supercell, and the charges that came out stable, except those whose energy is only an estimate. Each functional relaxes from the last one's structure, and stops once it's predicted to gain under 8 meV more (16 in r²SCAN, after its first step), so distances may be a few hundredths of an Å off its own minimum, or still the last one's. One k-point can split bonds that should be equal, by as much as 6% for a soft centre in a narrow gap, and so a splitting of that size doesn't show a real distortion. A guest's move off its site may be false too. Orbitals are Kohn–Sham ones at the supercell's one k-point, which misses the band edges, and count from that functional's own valence-band top with no correction for the cell's charge, so they aren't transition levels. The nearest atoms needn't all be bonded.", "host_band_edges_on_r²SCAN's_structure_with_the_mean_potentials_aligned": {"r²SCAN": {"valence_band_top_eV": 0.0, "conduction_band_bottom_eV": 1.53}, "HSE06": {"valence_band_top_eV": -0.39, "conduction_band_bottom_eV": 1.72}}, "host_static_permittivity_in_r²SCAN_principal_values": [9.1, 9.1, 9.1], "r²SCAN": {"moments_and_shares": "within VASP's atomic spheres", "nearest_atoms_of_the_replaced_atom_Å": {"S": [2.54, 2.54, 2.55, 2.55]}, "by_charge": {"0": {"nearest_atoms_Å": {"S": [2.45, 2.45, 2.46, 2.46]}, "guest_off_its_site_Å": 0.02, "largest_move_of_a_host_atom_Å": 0.1, "the_cell's_moment_μB": 0, "highest_filled_orbital": {"eV": -0.09, "percent_on_the_guest": 0}, "lowest_empty_orbital": {"eV": 2.43, "percent_on_the_guest": 0}}}}, "HSE06": {"moments_and_shares": "Hirshfeld's and Voronoi's, in our DFT code", "nearest_atoms_of_the_replaced_atom_Å": {"S": [2.54, 2.54, 2.55, 2.55]}, "by_charge": {"0": {"no_atom_moved_in_this_functional": true, "nearest_atoms_Å": {"S": [2.45, 2.45, 2.46, 2.46]}, "guest_off_its_site_Å": 0.02, "largest_move_of_a_host_atom_Å": 0.1, "the_cell's_moment_μB": 0, "highest_filled_orbital": {"eV": -0.12, "percent_on_the_guest": 0}, "lowest_empty_orbital": {"eV": 3.04, "percent_on_the_guest": 1}}}}, "DD-RSH-CAM": {"moments_and_shares": "Hirshfeld's and Voronoi's, in our DFT code", "nearest_atoms_of_the_replaced_atom_Å": {"S": [2.54, 2.54, 2.55, 2.55]}, "by_charge": {"+2": {"nearest_atoms_Å": {"S": [2.37, 2.37, 2.48, 2.49]}, "guest_off_its_site_Å": 0.52, "largest_move_of_a_host_atom_Å": 1.06, "the_cell's_moment_μB": 0, "highest_filled_orbital": {"eV": -0.18, "percent_on_the_guest": 0}, "lowest_empty_orbital": {"eV": 3.09, "percent_on_the_guest": 1}}, "0": {"no_atom_moved_in_this_functional": true, "nearest_atoms_Å": {"S": [2.45, 2.45, 2.46, 2.46]}, "guest_off_its_site_Å": 0.02, "largest_move_of_a_host_atom_Å": 0.1, "the_cell's_moment_μB": 0, "highest_filled_orbital": {"eV": -0.12, "percent_on_the_guest": 0}, "lowest_empty_orbital": {"eV": 3.66, "percent_on_the_guest": 1}}}}}, "structure": {"host": {"relaxed_in": "r²SCAN", "relaxed_by": "our DFT code", "cell": {"a": 5.878}, "sites": [["Cd", "4a", 0, 0, 0], ["S", "4c", 0.25, 0.25, 0.25]], "starting_structure": "a measured one from the Crystallography Open Database"}, "defect_in_r²SCAN": {"supercell_vectors_Å": [[-8.816, 0.0, 8.816], [0.0, 8.816, 8.816], [-8.816, 8.816, 0.0]], "the_16_nearest_atoms_from_the_guest_by_charge_Å": {"0": [["S", -1.42, 1.42, -1.41], ["S", 1.41, 1.43, 1.41], ["S", 1.42, -1.41, -1.43], ["S", -1.42, -1.41, 1.42], ["Cd", 2.92, -2.9, -0.01], ["Cd", 0.0, -2.9, -2.93], ["Cd", 2.92, 0.04, 2.92], ["Cd", -0.01, -2.91, 2.92], ["Cd", -2.93, -2.91, 0.01], ["Cd", -2.93, 0.01, 2.92], ["Cd", -2.93, 0.04, -2.92], ["Cd", 2.92, 0.01, -2.93], ["Cd", 2.92, 2.94, 0.0], ["Cd", -0.02, 2.94, -2.92], ["Cd", 0.0, 2.95, 2.92], ["Cd", -2.93, 2.94, -0.01]]}}}, "notes": {"on all the methods": ["Charges from +2 to −2 were calculated, in a supercell of 54 atoms whose images lie 12.5 Å apart. There, at one mean-value k-point, away from Γ, VASP relaxed 22 defect structures with PBEsol, and then, with r²SCAN, the best at each charge that the defect held. A relaxation stops, often at its first step in the second functional, once it is predicted to gain under 4 meV more in the first or 8 meV in the second (16 after its first step), and that gain is counted. One that runs out of steps may have up to 50 meV left. The size correction (after Kumagai and Oba) uses a static permittivity of 9.1. Of the structures in PBEsol, 4 began from random distortions, at a charge of 0. Where PBEsol left other forms near the best there, the lowest few were relaxed in r²SCAN too. Last, one in PBEsol began from the best structure of a nearby charge. That stage found no clearly lower state that is counted.", "An electron that might trap itself beside it wasn't sought.", "Only the nearest neighbours are listed, so longer bonds may be left out.", "Every value leaves out spin–orbit coupling, which in r²SCAN narrows the host's gap by 0.02 eV (1%).", "The host was relaxed with its symmetry kept. On a coarser k-mesh that both codes took, VASP's gap with the supercell's PAW files differs from our DFT code's in HSE06 by −0.006 eV (−0.3%), and in DD-RSH-CAM by +0.008 eV (+0.3%).", "DD-RSH-CAM's share of exact exchange comes from the electronic permittivity in r²SCAN, and wasn't made self-consistent. Fitted to the screening in the random-phase approximation on r²SCAN's bands, its inverse range is 1.23 Å⁻¹.", "The search can still miss a lower structure. In 91 settled defects of a random sample, twelve further random starting structures at each charge that they held lowered the least energy at some Fermi level by over 0.1 eV in 11, in r²SCAN's first supercell. The median of those falls was 0.4 eV (17% of the gap), and the largest 1.9 eV. Counting unstable charges too, 27 of 424 states fell by over 0.1 eV. This record's values include no such further random structures.", "To scale any error here, 0.1 eV is 4.7% of this crystal's gap in HSE06. The tests and other runs of ours that the methods' notes cite mostly used earlier builds of the programs."], "on r²SCAN": ["Aligned by the mean electrostatic potential, HSE06's valence-band top lies 0.39 eV below r²SCAN's, and its conduction-band bottom 0.19 eV above r²SCAN's, whose gap is 1.53 eV with the supercell's settings. Unless it is said below, a deep level stays put while those edges move, so its depth changes by that edge's shift.", "With r²SCAN, VASP also relaxed the states that are stable or nearly so in a larger supercell, of 128 atoms whose images lie 16.6 Å apart, and corrected them likewise. That changed their energies by −0.01 eV at 0. The results include those changes, while the structures are the first cell's. Any other charge takes the change of the nearest one that was repeated. Counting from the valence-band top, the first cell alone gave no level in the gap.", "The defect is neutral at every Fermi level, with no level in the gap. No positive state was found to be stable in the gap (though the crossing (+2/0) lies only 0.31 eV inside the valence band).", "At a charge of 0, it has 4 S at 2.46 Å, where Cd had 4 S at 2.55 Å.", "At a charge of +2 it or the atoms near it can rearrange, but the best such structure that was found misses being stable by 0.62 eV where it comes nearest: it has 4 S at 2.37 to 2.49 Å, where Cd had 4 S at 2.55 Å, and lies 0.5 Å off the site, and 2 S atoms have moved 1.0 to 1.1 Å off their sites, and two S have formed a bond of 2.12 Å.", "The chemical potentials rest on energies at 0 K in r²SCAN, by our DFT code, of the elements, the host and any competing phases, each relaxed within its symmetry and searched for lower magnetic states in small cells. Those phases were picked from lists of known and predicted crystals by earlier calculations and learned potentials' estimates, so one may have been missed. Unmeasured cells that seem to be only the host with a little of the guest weren't counted.", "The formation energy depends only on the difference between the two chemical potentials, and other pairs may give the same."], "on HSE06": ["Our DFT code then relaxed the perfect cell and two of the defect's structures in HSE06, on the same lattice. The perfect cell's atoms hardly moved. The valence-band top is the perfect cell's highest level, moved by HSE06's step from its k-point to the true top, and the gap of 2.1 eV is HSE06's by our DFT code.", "At each structure's end our DFT code searched for a lower electronic state, with the net spin free. The atoms were held in that search, so it can miss a state that is lower only once they have moved. For the states that count it found none more than 0.03 eV lower.", "With r²SCAN, VASP also relaxed the states that are stable or nearly so in a larger supercell, of 128 atoms whose images lie 16.6 Å apart, and corrected them likewise. That changed their energies by −0.01 eV at 0. HSE06 wasn't run in that cell, and its energies at those charges are given the same changes. Any other charge takes the change of the nearest one that was repeated.", "The defect is neutral at every Fermi level, with no level found in the gap. No positive state was found to be stable in the gap (though the crossing (+2/0) lies only 0.21 eV inside the valence band). No negative state was found to be stable in the gap.", "Counting from the valence-band top, the study from r²SCAN's energies, in the same gap, has no level in the gap.", "At a charge of 0, it has 4 S at 2.46 Å, where Cd had 4 S at 2.55 Å.", "At a charge of +2 it can rearrange, but the best such structure that was found misses being stable by 0.41 eV where it comes nearest: it has 4 S at 2.38 to 2.50 Å, where Cd had 4 S at 2.55 Å, and lies 0.5 Å off the site, and 2 S atoms have moved 1.1 Å off their sites, and two S have formed a bond of 2.11 Å.", "The defect's own relaxation in HSE06 gained 0.01 eV at +2 and 0.00 eV at 0."], "on DD-RSH-CAM": ["Our DFT code then relaxed the perfect cell and two of the defect's structures in DD-RSH-CAM, on the same lattice. The perfect cell's atoms hardly moved. The valence-band top is the perfect cell's highest level, moved by DD-RSH-CAM's step from its k-point to the true top, and the gap of 2.7 eV is DD-RSH-CAM's by our DFT code. DD-RSH-CAM's share of exact exchange falls from 100% at short range to 18% at long range, which is the inverse of the crystal's electronic permittivity, and is half way between at 0.4 Å.", "At each structure's end our DFT code searched for a lower electronic state, with the net spin free. The atoms were held in that search, so it can miss a state that is lower only once they have moved. For the states that count it found none more than 0.03 eV lower.", "With r²SCAN, VASP also relaxed the states that are stable or nearly so in a larger supercell, of 128 atoms whose images lie 16.6 Å apart, and corrected them likewise. That changed their energies by −0.01 eV at 0. DD-RSH-CAM wasn't run in that cell, and its energies at those charges are given the same changes. Any other charge takes the change of the nearest one that was repeated.", "As the Fermi level rises through the gap, the defect's charge goes from +2 to 0. (+2/0) lies 0.12 eV above the valence-band top and 2.56 eV below the conduction-band bottom. It takes more than one electron at once, and there the charge +1 lies at most 0.12 eV higher (which is what a free hole adds to the charge of 0), so the size of any negative U isn't known. No negative state was found to be stable in the gap.", "Counting from the valence-band top, the study from r²SCAN's energies, in HSE06's gap of 2.1 eV, has no level in the gap.", "At a charge of 0, it has 4 S at 2.46 Å, where Cd had 4 S at 2.55 Å. At a charge of +2, it has 4 S at 2.37 to 2.49 Å, where Cd had 4 S at 2.55 Å, and lies 0.5 Å off the site, and 2 S atoms have moved 1.1 Å off their sites, and two S have formed a bond of 2.10 Å.", "The defect's own relaxation in DD-RSH-CAM gained 0.01 eV at +2 and 0.00 eV at 0.", "That near the valence-band top, and at so high a charge, (+2/0) may not lie in the gap at all, given the error of the correction for the cell's size.", "This Mg has no valence electron left to give once the defect's charge is 0, so at +2 the further holes are on the host's atoms."]}, "run_times": ["HSE06 single point, with a search for lower states, in our DFT code (54 atoms): 286 s on 8 vCPUs (Intel Xeon).", "HSE06 relaxation, with a search for lower states, in our DFT code, 3 runs (54 atoms): 79 to 866 s each on 8 vCPUs (AMD EPYC, Intel Xeon).", "HSE06 band edges of the host in our DFT code (2 atoms): 5 s on 16 vCPUs (AMD EPYC).", "DD-RSH-CAM single point, with a search for lower states, in our DFT code (54 atoms): 252 s on 8 vCPUs (AMD EPYC).", "DD-RSH-CAM relaxation, with a search for lower states, in our DFT code, 3 runs (54 atoms): 169 to 940 s each on 8 vCPUs (Intel Xeon).", "DD-RSH-CAM band edges of the host in our DFT code (2 atoms): 7 s on 16 vCPUs (AMD EPYC).", "HSE06 single point of a reference in our DFT code, 2 runs (2 atoms): 17 s each on 8 vCPUs (AMD EPYC).", "r²SCAN single point, with a search for lower states, in our DFT code, 2 runs (54 atoms): 47 to 52 s each on 8 vCPUs (AMD EPYC).", "r²SCAN single point of a reference in our DFT code, 2 runs (2 atoms): 4 to 5 s each on 8 vCPUs (AMD EPYC)."]}